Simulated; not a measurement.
{"formula": "YNbO4", "space_group": "I4_1/a", "property": "point defect", "of": {"defect": "interstitial Y"}, "method": {"name": "HSE06 supercell at one k-point, with the atoms held where r²SCAN left them after a search in PBEsol, and corrected for its size", "program": "VASP 6.6.1, with our DFT code for the band gap and the permittivities, and pydefect 0.10.1 for the correction", "known_error": "This sort of defect wasn't checked systematically, but donors' levels deeper than 0.1 eV were 0.3 eV from measured ones on average, and anion vacancies' 0.5 eV."}, "notes": ["Charges from +3 to −1 were calculated, in a supercell of 60 atoms whose images lie 9.9 Å apart. There, at one mean-value k-point, away from Γ, VASP relaxed 14 defect structures with PBEsol, and then, with r²SCAN, the best at each charge that the defect held. A relaxation stops, often at its first step in the second functional, once it is predicted to gain under 4 meV more in the first or 8 meV in the second, and that gain is counted. One that runs out of steps may have up to 50 meV left. The size correction (after Kumagai and Oba) uses a static permittivity of 14 to 21 by axis.", "Each charge's spin was chosen in PBEsol, at a k-point that splits degenerate levels, so a higher one may be the true one. Only its likeliest places were calculated, so a lower one may have been missed. Only the nearest neighbours are listed, so longer bonds may be left out.", "The remaining notes are on the crystal's structure and ground state.", "A measured crystal that otherwise matches it is reported with a distortion to a lower symmetry, which the calculated one lacks.", "In a wide-gap oxide of Ti, V, Nb, Ta, Mo or W, the gap in r²SCAN is typically 0 to 15% below the measured edge of absorption, by our tests."], "caution": "Some of these results are doubtful; see the notes after them.", "structure": {"origin_choice": 2, "cell": {"a": 5.198, "c": 10.983}, "sites": [["Y", "4a", 0, 0.25, 0.125], ["Nb", "4b", 0, 0.25, 0.625], ["O", "16f", 0.1774, 0, 0.2853]], "relaxed_in": "r²SCAN", "starting_structure": "a calculated one from the Materials Project"}, "values": {"host_band_gap_eV": 5.46, "stable_charges": null, "transition_levels": [{"charges": "+3/+2", "above_valence_band_eV": 3.33, "below_conduction_band_eV": 2.12}, {"charges": "+2/0", "above_valence_band_eV": null, "below_conduction_band_eV": null}, {"charges": "0/-1", "above_valence_band_eV": 5.42, "below_conduction_band_eV": 0.04}]}, "ground_state": {"method": "r²SCAN", "program": "our DFT code", "energy_above_hull_meV_per_atom": 0, "magnetic_order": "none"}, "notes_on_the_results": {"notes": ["VASP then ran HSE06 on five of the defect's structures and on the perfect cell, with the atoms held. Those are the states that were stable in r²SCAN or might become so, and the hybrid hasn't tested any other charge. The valence-band top is the perfect cell's highest level, moved by r²SCAN's step from its k-point to the true top, and the gap of 5.5 eV is HSE06's by our DFT code.", "At a charge of +1 it was run only without spin, between two states that have spin. So a lower state there may have been missed, and the level that skips it isn't settled.", "As the Fermi level rises through the gap, the defect's charge seems to go from +3 to +2, then 0, then −1. (+3/+2) lies 3.33 eV above the valence-band top and 2.12 eV below the conduction-band bottom. (+2/0) isn't settled, and came out 3.99 eV above the valence-band top and 1.47 eV below the conduction-band bottom. It takes more than one electron at once (negative U), and there the charge +1 lies 0.57 eV higher. (0/−1) lies 5.42 eV above the valence-band top and 0.04 eV below the conduction-band bottom.", "Counting from the valence-band top, the study from r²SCAN's energies, in the same gap, has (+3/+2) at 3.37 eV; (+2/0) at 4.08 eV; (0/−1) at 4.74 eV.", "At a charge of +3, it has 6 O at 2.14 to 2.22 Å. At a charge of +2, with one unpaired electron and 77% of the atoms' spin on one Nb, it has 6 O at 2.19 to 2.22 Å. At a charge of 0, with one unpaired electron and 88% of the atoms' spin on three Nb, it has 8 O at 2.25 to 2.69 Å. At a charge of −1, it has 8 O at 2.27 to 2.73 Å and 1 Nb at 2.75 Å.", "At a charge of 0, HSE06 leaves a force of 1.0 eV/Å, net of any in the perfect cell, on an atom, so that state might gain up to some tenths of an eV by relaxing.", "The level (0/−1) lies so near the conduction-band bottom that the charge −1 may not be stable. In the study in r²SCAN, the last electron at a charge of −1 is bound hardly more deeply, if at all, than one that traps itself in the perfect crystal, which gains 0.70 eV with its self-interaction avoided. So it may belong or pass to the host, and that charge may not be stable. In such a compound of Nb, HSE06's gap may be too wide as well as too narrow, and the levels' depths err with it.", "Another form of this crystal is 3 meV per atom lower, so this one may be unstable to a distortion that this supercell can't hold."]}, "run_times": {"this_property": ["Our DFT code, r²SCAN single point (12 atoms, 75 k-points): 5 s on 4 vCPUs (AMD EPYC).", "Our DFT code, HSE06 single point with band energies (12 atoms, 32 k-points, bands at 3 k-points): 29 s on 16 vCPUs (AMD EPYC).", "Our DFT code, r²SCAN single point with band energies (12 atoms, 128 k-points, bands at 4 k-points): 8 s on 4 vCPUs (AMD EPYC).", "Our DFT code, r²SCAN DFPT Γ-point phonons, permittivity and Born charges with their ground state (12 atoms, 75 k-points, further k-points of its own for the field's response): 14 s on 16 vCPUs (AMD EPYC).", "pydefect, finite-size charge corrections, 20 runs: 2 to 3 s each on 4 vCPUs, summing to 42 s.", "Its runs, timed or not, include those on the perfect crystal, and the semilocal search for the defect's structures."]}}